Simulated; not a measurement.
{"formula": "K2AgIn3Se6", "space_group": "C2/c", "property": "relaxed structure and ground state", "method": {"name": "BLYP", "program": "dft", "in_general": "The crystal is relaxed with density functional theory in a plane-wave PAW code, using BLYP, a GGA functional, with spin. DFT starts from a learned potential's guess (PET-MAD or PET-OMat) where that lies near the starting structure, and from the starting structure too where the guess goes far. A few collinear magnetic orders are tried wherever a moment survives, and the relaxation keeps the starting symmetry unless such an order lowers it. All this is at 0 K, for perfectly ordered crystals, without zero-point energy, spin–orbit coupling, a Hubbard U or long-range dispersion forces."}, "structure": {"cell": {"a": 12.217, "b": 12.189, "c": 22.166, "beta": 98.37}, "sites": [["K", "8f", 0.0642, 0.1742, 0.0833], ["K", "8f", 0.1505, 0.4566, 0.4168], ["Ag", "4e", 0, 0.0661, 0.25], ["Ag", "4e", 0, 0.567, 0.25], ["In", "8f", 0.0367, 0.1836, 0.8889], ["In", "8f", 0.2135, 0.4339, 0.612], ["In", "8f", 0.2454, 0.1839, 0.75], ["Se", "8f", 0.0457, 0.3333, 0.5408], ["Se", "8f", 0.1039, 0.4301, 0.1759], ["Se", "8f", 0.1146, 0.0548, 0.6747], ["Se", "8f", 0.143, 0.2027, 0.3244], ["Se", "8f", 0.1566, 0.0342, 0.9593], ["Se", "8f", 0.1548, 0.3128, 0.8257]], "relaxed_in": "BLYP", "starting_structure": "a calculated one from the Materials Project", "before_relaxation": {"space_group": "C2/c", "cell": {"a": 11.748, "b": 11.724, "c": 21.384, "beta": 98.1}, "sites": [["K", "8f", 0.0699, 0.1773, 0.0831], ["K", "8f", 0.1549, 0.4498, 0.4168], ["Ag", "4e", 0, 0.0625, 0.25], ["Ag", "4e", 0, 0.5653, 0.25], ["In", "8f", 0.0351, 0.1862, 0.8886], ["In", "8f", 0.2146, 0.4369, 0.6117], ["In", "8f", 0.2471, 0.186, 0.75], ["Se", "8f", 0.0483, 0.334, 0.5393], ["Se", "8f", 0.1006, 0.4261, 0.1748], ["Se", "8f", 0.1171, 0.0544, 0.6744], ["Se", "8f", 0.1397, 0.201, 0.3254], ["Se", "8f", 0.1564, 0.0385, 0.9609], ["Se", "8f", 0.1556, 0.3175, 0.8257]]}}, "values": {"volume_Å3_per_atom": 34.02, "density_g_per_cm3": 4.09, "formation_energy_eV_per_atom": -0.815, "band_gap_eV": 0.88, "least_direct_gap_eV": 0.88, "magnetic_order": "none"}, "notes_on_the_results": {"notes": ["Relaxed K₂AgIn₃Se₆: space group C2/c, 48 atoms in the primitive cell, 34.02 Å³ per atom, 4.09 g/cm³", "Neighbours: K1 and K2 have 7 Se at 3.45 to 3.75 Å. Ag1 and Ag2 have 4 Se at 2.76 to 2.78 Å [AgSe₄ tetrahedron, angles 106 to 116°]. In1, In2 and In3 have 4 Se at 2.65 to 2.69 Å [InSe₄ tetrahedron, angles 100 to 119°]. Se1 and Se5 have 2 In at 2.69 Å (107° apart) and 3 K at 3.47 to 3.73 Å. Se2, Se3, Se4 and Se6 have 2 In at 2.65 to 2.67 Å, 1 Ag at 2.76 to 2.78 Å and 2 K at 3.45 to 3.75 Å.", "Formation energy: −0.815 eV per atom, from bcc K (space group Im-3m), fcc Ag (space group Fm-3m), tetragonal In (space group I4/mmm) and trigonal Se (space group P3_121).", "Magnetism: no moments survive from a start with parallel spins.", "Band gap (BLYP): 0.88 eV, direct, at Γ."]}, "run_times": {"this_calculation": ["The learned potential PET-MAD, first guess at the structure, which DFT may not use (48 atoms): 10 s on 4 vCPUs (AMD EPYC).", "BLYP single point, 3 runs (48 atoms): from 20 s (9 k-points, spin-polarised) to 47 s (64 k-points) on 16 vCPUs, summing to 1.7 min.", "BLYP relaxation, 2 runs (48 atoms): 18 s (16 k-points, 2 steps) and 31 s (9 k-points, 7 steps) on 16 vCPUs (AMD EPYC).", "BLYP single point with band energies, 2 runs (48 atoms, 16 k-points): 36 s (bands at 5 k-points) and 2.7 min (bands at 51 k-points) on 16 vCPUs (Intel Xeon).", "Together these used 93 vCPU-minutes."]}}